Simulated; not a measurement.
{"formula": "TiWRe", "space_group": "Cmcm", "property": "optical response and colour of a metal", "method": {"name": "r²SCAN", "program": "dft", "known_error": "In our tests on 21 metals, its reflectance near 633 nm missed the measured one by 4 percentage points in the median, but by 19 to 28 in copper, TiN and AuAl₂, and in an earlier test by 38 in VN."}, "notes": ["The spectrum is that of independent particles, without local fields or spin–orbit coupling. The free electrons' damping isn't calculated, but taken as 0.1 eV. The transitions between bands are smeared by 0.1 eV, and their lifetimes, which would smooth peaks and dips, are left out.", "A reflectance is a flat surface's at normal incidence, and the colour is that of its mirror reflection in daylight. They and ε are means over polarisations. The film is free-standing and has that mean ε, and the sunlight is AM1.5G. The sphere is far smaller than the wavelength, and a value for a range is a mean over photon energy. The dip is the lowest clear local minimum from 390 to 750 nm, and its place is only rough.", "The lowest plasmon is taken as the first energy at which ε₁ rises through zero with an ε₂ under 2, or under 5 if that zero is sharp."], "structure": {"cell": {"a": 3.124, "b": 13.463, "c": 4.382}, "sites": [["Ti", "4c", 0, 0.0798, 0.25], ["W", "4c", 0, 0.7548, 0.25], ["Re", "4c", 0, 0.4144, 0.25]], "relaxed_in": "r²SCAN", "starting_structure": "a calculated one from the Alexandria database"}, "values": {"unscreened_plasma_energy_of_free_electrons_eV": 5.6, "least_unscreened_plasma_energy_over_polarisations_eV": 4.34, "polarisation_of_plasmon_and_onset": "along c", "lowest_plasmon_eV": null, "interband_onset_eV": null, "reflectance_percent": {"450 nm": 53, "550 nm": 55, "633 nm": 58, "650 nm": 58}, "permittivity_at_633_nm": {"ε1": 7.7, "ε2": 32}, "dip_in_reflectance": {"wavelength_nm": 400, "reflectance_percent": 52}, "interband_ε2": {"0.5 eV": 28, "0.75 eV": 21, "1 eV": 24, "1.25 eV": 26, "1.5 eV": 27, "2 eV": 31, "3 eV": 22, "5 eV": 21}, "colour_CIELAB": {"L*": 80, "a*": 1, "b*": 3, "C*": 3}, "sunlight_absorbed_by_an_opaque_piece_percent": 42, "daylight_through_a_10_nm_film_percent": 15, "width_of_hyperbolic_range_eV": 0.0, "absorption_of_a_small_sphere_in_water_um2_per_um3": {"400 to 700 nm": 9.1, "700 to 1350 nm": 4.2}, "mean_interband_ε2_from_800_to_2500_nm": 25}, "ground_state": {"method": "r²SCAN", "program": "dft", "energy_above_hull_meV_per_atom": 0, "magnetic_order": "none"}, "notes_on_the_results": {"notes": ["The free electrons' plasma energy is 5.60 eV (5.7 along a, 4.3 along b and 6.5 along c). The plasmon is given for light polarised along c, where the crystal conducts best. That polarisation's ε₁ first rises through zero at 1.11 eV, but with an ε₂ of 25 that is too damped to count as a plasmon. That polarisation has no plasmon up to 24 eV.", "Up to 8 eV, the mean ε₂ of the transitions between bands has a local peak of 32 at 1.9 eV. For light polarised along c, the ε₂ of the transitions between bands is already over 1 at 0.3 eV, the lowest energy that is looked at, so no onset is given.", "At 633 nm, depending on the polarisation, it reflects 58% along a, 61% along b and 54% along c, a contrast of 7 points.", "The absorption of a small sphere of it in water has no strong, clear peak between 0.5 and 5 eV, but rises to 25 μm² per μm³ by 5 eV. The sphere's plasmon needs ε₁ near −3.5 and a small ε₂.", "From 0.84 eV to 1.11 eV, ε₁ is negative for one polarisation and positive for another, and that is the widest of several such stretches. But to count as hyperbolic it has to be larger in size than ε₂ in both, and no such range is 0.05 eV wide. Within that stretch it comes nearest at 1.03 eV, where ε is 6.3 + 32i along a, 6.5 + 28i along b and −5.9 + 22i along c."]}, "run_times": {"this_property": ["r²SCAN single point with independent-particle optics (6 atoms, 750 k-points, 101 bands, k·p interpolation between the k-points): 60 s on 4 vCPUs (Intel Xeon 6975P-C)."]}}